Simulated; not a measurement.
{"formula": "Ba2YNbO6", "space_group": "Fm-3m", "property": "shifts of the vibrations at Γ with pressure", "method": {"name": "harmonic modes at Γ, from force constants by perturbation theory in r²SCAN, in cells with 2% less and more volume, with the shape and atoms relaxed", "program": "The DFT code, with our own scripts for the modes and their slopes", "known_error": "In our tests on 14 insulators without moments, half of 62 measured slopes, all under 10 cm⁻¹ per GPa, were met within 0.4, and nine in ten within 1.1."}, "notes": ["A Grüneisen parameter is −d ln ν/d ln V, and a slope is that times the frequency over the bulk modulus, both at zero pressure and 0 K.", "A line whose frequency is imaginary or zero is given no shift.", "In our tests, two codes' Grüneisen parameters differed by up to 0.15 for lines above 170 cm⁻¹, and mostly by up to 0.4 for those from 90 to 150, and none under 90 was compared. For a line near 90 cm⁻¹ that pressure softens fast, they were −5.9 and −4.4.", "Polar modes are taken at their transverse frequencies.", "A negative frequency is an imaginary one.", "The remaining notes are on the crystal's structure and ground state.", "In a wide-gap oxide of Ti, V, Nb, Ta, Mo or W, the gap in r²SCAN is typically 0 to 15% below the measured edge of absorption, by our tests."], "caution": "Some of these results are doubtful; see the notes after them.", "structure": {"cell": {"a": 8.46}, "sites": [["Ba", "8c", 0.25, 0.25, 0.25], ["Y", "4a", 0, 0, 0], ["Nb", "4b", 0.5, 0.5, 0.5], ["O", "24e", 0.2641, 0, 0]], "relaxed_in": "r²SCAN", "starting_structure": "a measured one from the Crystallography Open Database"}, "values": {"highest_mode_slope_cm-1_per_GPa": null, "highest_mode_gruneisen_parameter": null, "least_gruneisen_parameter_of_modes_from_50_cm-1": null, "modes": [{"frequency_cm-1": -79, "symmetry": "T1g", "allowed_in": "neither Raman nor infrared", "gruneisen_parameter": null, "slope_cm-1_per_GPa": null, "kinetic_energy_and_motion": "O 100%"}, {"frequency_cm-1": 90, "symmetry": "T1u", "allowed_in": "infrared", "gruneisen_parameter": null, "slope_cm-1_per_GPa": null, "kinetic_energy_and_motion": "Ba 45%, O 42%"}, {"frequency_cm-1": 93, "symmetry": "T2g", "allowed_in": "Raman", "gruneisen_parameter": null, "slope_cm-1_per_GPa": null, "kinetic_energy_and_motion": "Ba 99%"}, {"frequency_cm-1": 178, "symmetry": "T2u", "allowed_in": "neither Raman nor infrared", "gruneisen_parameter": null, "slope_cm-1_per_GPa": null, "kinetic_energy_and_motion": "O 100%"}, {"frequency_cm-1": 198, "symmetry": "T1u", "allowed_in": "infrared", "gruneisen_parameter": null, "slope_cm-1_per_GPa": null, "kinetic_energy_and_motion": "Y 53%, O 35%"}, {"frequency_cm-1": 307, "symmetry": "T1u", "allowed_in": "infrared", "gruneisen_parameter": null, "slope_cm-1_per_GPa": null, "kinetic_energy_and_motion": "Nb 65%, Y 27%"}, {"frequency_cm-1": 372, "symmetry": "T2g", "allowed_in": "Raman", "gruneisen_parameter": null, "slope_cm-1_per_GPa": null, "kinetic_energy_and_motion": "O 99%"}, {"frequency_cm-1": 520, "symmetry": "T1u", "allowed_in": "infrared", "gruneisen_parameter": null, "slope_cm-1_per_GPa": null, "kinetic_energy_and_motion": "O 97%; stretches Nb–O"}, {"frequency_cm-1": 546, "symmetry": "Eg", "allowed_in": "Raman", "gruneisen_parameter": null, "slope_cm-1_per_GPa": null, "kinetic_energy_and_motion": "O 100%; stretches Nb–O"}, {"frequency_cm-1": 808, "symmetry": "A1g", "allowed_in": "Raman", "gruneisen_parameter": null, "slope_cm-1_per_GPa": null, "kinetic_energy_and_motion": "O 100%; stretches Nb–O"}], "bulk_modulus_GPa": 148}, "measured": ["The measured highest Raman-active phonon that isn't an LO mode is about 806 cm⁻¹, by Raman scattering, on a polycrystal (Solodovnikov et al., Ceramics International, 2026).", "A measured frequency includes anharmonicity, which a harmonic one leaves out, and a mode that the measurement doesn't see can lie higher."], "ground_state": {"method": "r²SCAN", "program": "dft", "energy_above_hull_meV_per_atom": 0, "magnetic_order": "none"}, "notes_on_the_results": {"notes": ["An imaginary frequency means that in r²SCAN the crystal would distort along that vibration. Moving the atoms along the vibration at 79i cm⁻¹ would lower the space group to I4/m, R-3 or C2/m, or further, depending on how its components are combined.", "No shift counts as a value, since the structure is unstable as calculated.", "Its harmonic spectrum, by frozen waves, has a mode of 79i cm⁻¹ at Γ, so the crystal may distort at 0 K, and all of this is for the undistorted structure."]}, "run_times": {"this_property": ["r²SCAN relaxation in a fixed cell (10 atoms, 7×7×7 k-mesh, 1 step): 5 s on 4 vCPUs (AMD EPYC 9R45).", "r²SCAN relaxation in a fixed cell, 2 runs (10 atoms, 7×7×7 k-mesh, 3 steps): 13 s each on 4 vCPUs (AMD EPYC).", "r²SCAN DFPT Γ-point phonons with their ground state, 3 runs (10 atoms, 4×4×4 k-mesh): 30 to 32 s each on 4 vCPUs (AMD EPYC), summing to 94 s.", "Together these used 8.3 vCPU-minutes."]}}